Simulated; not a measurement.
{"formula": "BaY2Si6", "space_group": "P6/mmm", "property": "relaxed structure and formation energy", "method": {"name": "r²SCAN", "program": "dft", "known_error": "On alloys and other crystals with few anions or none in our tests, it missed measured formation enthalpies by 0.05 eV per atom and volumes by 1.5% on average. Its competing phases and elements may have used any of our builds. Put on one zero, their energies agreed within 0.13 meV per atom in nine of ten, but about one magnetic run in fifty ended in another state."}, "notes": ["A learned potential took the relaxation's first steps, and DFT finished it. No distortion of lower symmetry was looked for, except any that an order of spins or orbitals brings, so the crystal may be unstable against one.", "The hull is built from a list of measured and predicted phases of these elements, in the same method. Most of those were relaxed by a learned potential and then loosely by DFT, which in a few left the potential's cell as it was.", "In our tests the cohesive energies of 22 transition metals missed by 0.4 eV per atom on average, and a compound carries its elements' errors in proportion.", "The states at the Fermi level are averaged over about 0.1 eV.", "Our list of phases has no other structure of this formula, so none was compared."], "structure": {"cell": {"a": 7.197, "c": 4.222}, "sites": [["Ba", "1a", 0, 0, 0], ["Y", "2c", "1/3", "2/3", 0], ["Si", "6k", 0.3407, 0, 0.5]], "relaxed_in": "r²SCAN", "before_relaxation": {"source": "a guess, made by putting other elements into a known structure and scaling its cell", "space_group": "P6/mmm", "cell": {"a": 7.112, "c": 4.292}, "sites": [["Ba", "1a", 0, 0, 0], ["Y", "2c", "1/3", "2/3", 0], ["Si", "6k", 0.3331, 0, 0.5]]}}, "values": {"formation_energy_eV_per_atom": -0.422, "energy_above_hull_meV_per_atom": 159, "cohesive_energy_eV_per_atom": 4.68, "band_gap_eV": 0.0, "states_at_fermi_level_per_eV_per_atom": 0.48, "unenhanced_sommerfeld_coefficient_mJ_per_K2_per_mol_of_atoms": 1.13, "density_g_per_cm3": 4.24, "volume_Å3_per_atom": 21.05, "magnetic_order": "none", "dimensions_of_bonding": 3, "is_polar": false, "nearest_neighbours_Å": {"Si–Si": 2.29, "Y–Si": 3.18, "Ba–Si": 3.24}, "neighbours": {"Ba": "12 Si at 3.24 Å", "Y": "12 Si at 3.18 Å", "Si": "3 Si (1 at 2.29 and 2 at 2.45 Å), 4 Y at 3.18 Å and 2 Ba at 3.24 Å"}, "lowest_mixture_of_other_formulas": [{"formula": "Y3Si5", "space_group": "P-62c", "share_of_atoms": 0.593, "formation_energy_eV_per_atom": -0.725, "structure_is_from": "our own calculations"}, {"formula": "BaSi2", "space_group": "Pnma", "share_of_atoms": 0.333, "formation_energy_eV_per_atom": -0.456, "structure_is_from": "the Materials Project"}, {"formula": "Si", "share_of_atoms": 0.074}], "energy_above_that_mixture_meV_per_atom": 159}, "notes_on_the_results": {"notes": ["The formation energy is relative to bcc Ba, hcp Y (ferromagnetic in r²SCAN, unlike the real metal; the moments lower that metal by about 40 meV per Y atom) and diamond Si.", "No moments survive from a start with parallel spins."]}, "run_times": {"relaxation_and_ground_state": ["The learned potential PET-MAD, first guess at the structure, which DFT may not use (9 atoms): 11 s on 4 vCPUs (AMD EPYC).", "r²SCAN single point, 4 runs (9 atoms): from 5 s (225 k-points, light settings) to 10 s (225 k-points, spin-polarised, light settings) on 4 vCPUs (AMD EPYC), summing to 34 s.", "r²SCAN relaxation (9 atoms, 243 k-points, 6 steps): 18 s on 4 vCPUs (AMD EPYC).", "r²SCAN relaxation (9 atoms, 588 k-points, 5 steps): 8 s on 16 vCPUs (AMD EPYC).", "r²SCAN single point with band energies (9 atoms, 324 k-points, bands at 120 k-points): 7 s on 16 vCPUs (AMD EPYC).", "Together these used 8.2 vCPU-minutes."]}}